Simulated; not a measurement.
{"formula": "TlIn3F10", "space_group": "Pmma", "property": "pair of antisites", "of": {"defect": "In and Tl on each other's sites", "charge": 0}, "method": {"name": "r²SCAN supercell, relaxed in a fixed cell", "program": "dft", "known_error": "It wasn't checked against measurement; in our tests larger cells changed it by up to 0.52 eV, and may change it by more where the two atoms aren't neighbours or leave their sites."}, "notes": ["Two nearby atoms of unlike elements, from among In and Tl, were exchanged in a supercell of 84 atoms that repeats every 10.3 Å, and all atoms were relaxed in the fixed cell.", "Only the neutral defect was calculated, though in a crystal with a gap a charged one may cost less.", "An element's sites are numbered in the order in which the structure lists them.", "The values leave out spin–orbit coupling.", "The remaining notes are on the crystal's structure and ground state.", "Without spin–orbit coupling, the gap in r²SCAN of a halide of Tl or Pb is typically about 10% too narrow."], "structure": {"cell": {"a": 7.984, "b": 7.806, "c": 6.648}, "sites": [["Tl", "2e", 0.25, 0, 0.0098], ["In", "2b", 0, 0.5, 0], ["In", "4h", 0, 0.2302, 0.5], ["F", "2d", 0, 0.5, 0.5], ["F", "2f", 0.25, 0.5, 0.9034], ["F", "4i", 0.0425, 0, 0.3242], ["F", "4k", 0.25, 0.2181, 0.5869], ["F", "8l", 0.0608, 0.3017, 0.1948]], "relaxed_in": "r²SCAN", "starting_structure": "a calculated one from the Materials Cloud three-dimensional crystals database, as copied in the data set Massive Atomic Diversity"}, "values": {"energy_to_exchange_two_nearby_atoms_eV": 3.73}, "ground_state": {"method": "r²SCAN", "program": "dft", "energy_above_hull_meV_per_atom": 0, "magnetic_order": "none"}, "notes_on_the_results": {"notes": ["The cheapest pair is In2–Tl (4.22 Å), whose exchange takes 3.73 eV.", "The mean distance to the atoms that were nearest to each site goes from 2.13 to 2.21 Å with Tl on In2's site (7 F) and from 2.67 to 2.42 Å with In on Tl's site (2 F).", "The crystal's gap in r²SCAN is 4.28 eV, and the swap leaves 2.0 electrons in it, about 1.3 eV above the valence band, and 2.0 empty states in it, about 3.7 eV above the valence band.", "A learned potential (PET-OMat) gave DFT its first guesses, and found no other low minimum by pushing the atoms around this pair, leaving aside any in which it goes back. Also relaxed: In2–Tl (4.32 Å), 0.01 eV higher; In1–Tl (4.38 Å), 0.05 eV higher."]}, "run_times": {"this_property": ["The learned potential PET-OMat, relaxations of a supercell with an antisite pair (84 atoms, 3 defect positions): 2.6 min on 16 vCPUs (AMD EPYC).", "r²SCAN relaxation in a fixed cell, 6 runs (84 atoms, 8 k-points): from 37 s (8 steps) to 60 s (7 steps) on 16 vCPUs (AMD EPYC), summing to 4.6 min.", "r²SCAN single point, 14 runs (84 atoms): from 30 s to 57 s (both of those: 8 k-points, spin-polarised) on 16 vCPUs (AMD EPYC), summing to 9.5 min.", "r²SCAN single point, 2 runs (28 atoms): 18 s (24 k-points) and 36 s (54 k-points) on 4 vCPUs (AMD EPYC).", "Together these used 4.5 vCPU-hours.", "Its runs, timed or not, include those on the perfect crystal."]}}